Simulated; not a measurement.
{"formula": "La3IrZn3", "space_group": "C2/m", "property": "electric field gradients and quadrupole couplings", "method": {"name": "r²SCAN", "program": "dft", "known_error": "These runs use's own PAW data, which differ from the ground state's."}, "notes": ["The gradients are for atoms at rest. Vzz is the tensor's principal value of largest size. A coupling is the size of eQVzz/h, for the isotope's tabulated quadrupole moment Q (Stone, IAEA, INDC(NDS)-0833, 2021). A site's number counts its element's sites in the structure's order.", "Spin–orbit coupling is left out, which can move the gradients at and beside Ir. In our tests it moved some heavy elements' by next to nothing, and Bi's in Bi₂Se₃ by over half."], "caution": "Some of these results are doubtful; see the notes after them.", "values": {"sites": {"La1": {"Vzz_1e21_V_per_m2": 10.6, "asymmetry": 0.34, "isotope": "139La", "quadrupole_coupling_size_MHz": 53.0, "highest_NQR_line_MHz": 11.2}, "La2": {"Vzz_1e21_V_per_m2": 5.15, "asymmetry": 0.09, "isotope": "139La", "quadrupole_coupling_size_MHz": 25.7, "highest_NQR_line_MHz": 5.5}, "La3": {"Vzz_1e21_V_per_m2": -3.38, "asymmetry": 0.84, "isotope": "139La", "quadrupole_coupling_size_MHz": 16.8, "highest_NQR_line_MHz": 3.33}, "Ir": {"Vzz_1e21_V_per_m2": -25.4, "asymmetry": 0.01, "Vzz_axis": "towards a neighbouring Zn", "isotope": "191Ir", "quadrupole_coupling_size_MHz": 502, "highest_NQR_line_MHz": 251}, "Zn1": {"Vzz_1e21_V_per_m2": 2.66, "asymmetry": 0.25, "isotope": "67Zn", "quadrupole_coupling_size_MHz": 7.85, "highest_NQR_line_MHz": 2.33}, "Zn2": {"Vzz_1e21_V_per_m2": 4.71, "asymmetry": 0.73, "isotope": "67Zn", "quadrupole_coupling_size_MHz": 13.9, "highest_NQR_line_MHz": 3.84}, "Zn3": {"Vzz_1e21_V_per_m2": -6.05, "asymmetry": 0.68, "isotope": "67Zn", "quadrupole_coupling_size_MHz": 17.8, "highest_NQR_line_MHz": 4.98}}}, "structure": {"cell": {"a": 11.351, "b": 4.034, "c": 15.684, "beta": 106.06}, "sites": [["La", "4i", 0.0181, 0, 0.3894], ["La", "4i", 0.1317, 0, 0.9245], ["La", "4i", 0.2277, 0, 0.2411], ["Ir", "4i", 0.2915, 0, 0.6305], ["Zn", "4i", 0.3192, 0, 0.4647], ["Zn", "4i", 0.4135, 0, 0.9236], ["Zn", "4i", 0.4872, 0, 0.7726]], "relaxed_in": "r²SCAN", "starting_structure": "a calculated one from the Alexandria database"}, "ground_state": {"method": "r²SCAN", "program": "dft", "energy_above_hull_meV_per_atom": 61, "magnetic_order": "none"}, "notes_on_the_results": {"notes": ["By Löwdin's projections in the DFT code, Ir's d orbitals hold 8.27 electrons, and dxy + dx²−y² − (dxz + dyz)/2 − dz² is +0.02, with z along the axis of Vzz. These counts move charge from anions to cations, so they compare only between sites with like neighbours, and to about 0.03 electron. A positive imbalance makes Vzz more positive, but uneven p orbitals, which aren't counted, often outweigh it.", "The gradient at Ir is less sure than the known error says.", "At La1, La2, La3, Zn1, Zn2 and Zn3, a coarser mesh of k-points may change the gradient by up to a quarter, or by 0.04 × 10²¹ V/m² where it is small.", "Where the asymmetry is near 1, Vzz's sign and axis say little."]}, "run_times": {"this_property": ["r²SCAN single point with electric field gradients (14 atoms, 576 k-points): 77 s on 16 vCPUs (Intel Xeon).", "r²SCAN single point with electric field gradients on a coarser k-mesh as a check (14 atoms, 288 k-points): 2.5 min on 4 vCPUs (Intel Xeon).", "r²SCAN single point (14 atoms, 288 k-points): 36 s on 16 vCPUs (AMD EPYC).", "Together these used 40 vCPU-minutes."]}}